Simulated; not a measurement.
{"series": "Core levels of the products of the adsorption of the disubstituted silanes, SiH2X2, on bare RuAl(110)", "what_changes": "the group X", "about": "These values are gathered from the members' own records, and the series may have further members that aren't given here. A pair of members is compared in the methods that have both. The methods disagree on it if two put it in opposite orders, each by more than any stated margin, and it's otherwise too close to tell if one is within that margin. Signs are counted likewise. A percentage is null where the mean size is within the margin. Agreement between methods doesn't show that they're right.", "quantities": [{"quantity": "Si 2p3/2 binding energy from the Fermi level, in eV", "methods_and_checks": ["Plane-wave PAW DFT in VASP 6.6.1, as the difference of total energies with and without a core hole, corrected on a surface for the hole's periodic images. Each functional takes the same structure, which r²SCAN+rVV10 in our DFT code relaxed, mostly from a learned potential's proposal. Each element's binding energies are tied to one measured line, so the functionals' agreement on their size shows little, and it's their changes between members that test them. The runs have a frozen core, and on our test molecules r²SCAN's 2p shifts of Al, Si, P and S were on average 6 to 7% larger than all-electron PySCF's, by up to 0.6 eV, and some metals' were off by as large a share or more. A small shift whose initial- and final-state parts nearly cancel can be off by a larger one. A member with unlike atoms of an element gives the sort that its note names. Unless the quantity names an element, that atom can be of another element from one member to the next, as the one that binds comes first. Outside metals each face has its own zero, its vacuum level, so a change of binding energy between faces includes that of their potentials, and spectra wouldn't show it as it stands. Members can differ in their site and coverage, and their own records have the known errors."], "members": [{"member": "SiH2Cl2", "note": "2p3/2 of Si in ClSi, bonded to Cl, and to 2 Ru of the surface; its sort is unchecked against measurements", "r²SCAN": 99.75, "RPBE": 99.79, "PBEsol": 99.9}, {"member": "SiH2I2", "note": "2p3/2 of Si in SiH, bonded to H, and to 2 Ru of the surface; its sort is unchecked against measurements", "r²SCAN": 99.27, "RPBE": 99.35, "PBEsol": 99.45}, {"member": "SiH2(NMe2)2", "note": "2p3/2 of Si in C4H12N2Si, bonded to 2 N, and to 2 Ru and Al of the surface; its sort is unchecked against measurements", "r²SCAN": 100.02, "RPBE": 100.05, "PBEsol": 100.06}], "agreement": {"margin": 0.1, "all methods": {"on_each_member's_sign": {"agree": 3, "disagree": 0}, "on_each_pair's_order": {"agree": 3, "disagree": 0}}, "RPBE against r²SCAN": {"on_each_member's_sign": {"agree": 3, "disagree": 0}, "on_each_pair's_order": {"agree": 3, "disagree": 0}, "mean_difference": 0.05, "mean_absolute_difference_as_percent_of_the_mean_size": 0.1, "mean_absolute_difference_in_changes_between_members_as_percent_of_their_mean_size": 6.7}, "PBEsol against r²SCAN": {"on_each_member's_sign": {"agree": 3, "disagree": 0}, "on_each_pair's_order": {"agree": 3, "disagree": 0}, "mean_difference": 0.123, "mean_absolute_difference_as_percent_of_the_mean_size": 0.1, "mean_absolute_difference_in_changes_between_members_as_percent_of_their_mean_size": 18.7}}}, {"quantity": "shift of the named atom's line from the free molecule's, in eV", "methods_and_checks": ["Plane-wave PAW DFT in VASP 6.6.1, as the difference of total energies with and without a core hole, corrected on a surface for the hole's periodic images. Each functional takes the same structure, which r²SCAN+rVV10 in our DFT code relaxed, mostly from a learned potential's proposal. Each element's binding energies are tied to one measured line, so the functionals' agreement on their size shows little, and it's their changes between members that test them. The runs have a frozen core, and on our test molecules r²SCAN's 2p shifts of Al, Si, P and S were on average 6 to 7% larger than all-electron PySCF's, by up to 0.6 eV, and some metals' were off by as large a share or more. A small shift whose initial- and final-state parts nearly cancel can be off by a larger one. A member with unlike atoms of an element gives the sort that its note names. Unless the quantity names an element, that atom can be of another element from one member to the next, as the one that binds comes first. Outside metals each face has its own zero, its vacuum level, so a change of binding energy between faces includes that of their potentials, and spectra wouldn't show it as it stands. Members can differ in their site and coverage, and their own records have the known errors."], "members": [{"member": "SiH2Cl2", "note": "2p3/2 of Si in ClSi, bonded to Cl, and to 2 Ru of the surface; counted from free SiH2Cl2's Si bonded to 2 H and 2 Cl; its sort is unchecked against measurements", "r²SCAN": -4.35, "RPBE": -4.32, "PBEsol": -4.04}, {"member": "SiH2I2", "note": "2p3/2 of Si in SiH, bonded to H, and to 2 Ru of the surface; counted from free SiH2I2's Si bonded to 2 H and 2 I; its sort is unchecked against measurements", "r²SCAN": -4.01, "RPBE": -3.92, "PBEsol": -3.72}, {"member": "SiH2(NMe2)2", "note": "2p3/2 of Si in C4H12N2Si, bonded to 2 N, and to 2 Ru and Al of the surface; counted from free SiH2(NMe2)2's Si bonded to 2 H and 2 N; its sort is unchecked against measurements", "r²SCAN": -1.58, "RPBE": -1.63, "PBEsol": -1.43}], "agreement": {"margin": 0.1, "all methods": {"on_each_member's_sign": {"agree": 3, "disagree": 0}, "on_each_pair's_order": {"agree": 3, "disagree": 0}}, "RPBE against r²SCAN": {"on_each_member's_sign": {"agree": 3, "disagree": 0}, "on_each_pair's_order": {"agree": 3, "disagree": 0}, "mean_difference": 0.0233, "mean_absolute_difference_as_percent_of_the_mean_size": 1.7, "mean_absolute_difference_in_changes_between_members_as_percent_of_their_mean_size": 5.1}, "PBEsol against r²SCAN": {"on_each_member's_sign": {"agree": 3, "disagree": 0}, "on_each_pair's_order": {"agree": 3, "disagree": 0}, "mean_difference": 0.25, "mean_absolute_difference_as_percent_of_the_mean_size": 7.5, "mean_absolute_difference_in_changes_between_members_as_percent_of_their_mean_size": 5.8}}}, {"quantity": "shift from the substrate's own line, of a surface atom that the species has changed, in eV", "methods_and_checks": ["Plane-wave PAW DFT in VASP 6.6.1, as the difference of total energies with and without a core hole, corrected on a surface for the hole's periodic images. Each functional takes the same structure, which r²SCAN+rVV10 in our DFT code relaxed, mostly from a learned potential's proposal. Each element's binding energies are tied to one measured line, so the functionals' agreement on their size shows little, and it's their changes between members that test them. The runs have a frozen core, and on our test molecules r²SCAN's 2p shifts of Al, Si, P and S were on average 6 to 7% larger than all-electron PySCF's, by up to 0.6 eV, and some metals' were off by as large a share or more. A small shift whose initial- and final-state parts nearly cancel can be off by a larger one. A member with unlike atoms of an element gives the sort that its note names. Unless the quantity names an element, that atom can be of another element from one member to the next, as the one that binds comes first. Outside metals each face has its own zero, its vacuum level, so a change of binding energy between faces includes that of their potentials, and spectra wouldn't show it as it stands. Members can differ in their site and coverage, and their own records have the known errors."], "members": [{"member": "SiH2Cl2", "note": "3d5/2 of surface Ru bonded to H, 6 Al and 4 Ru, and to Si of the species; its sort is unchecked against measurements", "r²SCAN": 0.36, "RPBE": 0.34, "PBEsol": 0.31}, {"member": "SiH2I2", "note": "3d5/2 of surface Ru bonded to H, 6 Al and 4 Ru, and to Si of the species; its sort is unchecked against measurements", "r²SCAN": 0.39, "RPBE": 0.37, "PBEsol": 0.34}, {"member": "SiH2(NMe2)2", "note": "3d5/2 of surface Ru bonded to H, 6 Al and 4 Ru, and to Si of the species; its sort is unchecked against measurements", "r²SCAN": 0.24, "RPBE": 0.23, "PBEsol": 0.2}], "agreement": {"margin": 0.1, "all methods": {"on_each_member's_sign": {"agree": 3, "disagree": 0}, "on_each_pair's_order": {"agree": 2, "disagree": 0, "too_close_to_tell": 1}}, "RPBE against r²SCAN": {"on_each_member's_sign": {"agree": 3, "disagree": 0}, "on_each_pair's_order": {"agree": 2, "disagree": 0, "too_close_to_tell": 1}, "mean_difference": -0.0167, "mean_absolute_difference_as_percent_of_the_mean_size": 5.1, "mean_absolute_difference_in_changes_between_members_as_percent_of_their_mean_size": 6.7}, "PBEsol against r²SCAN": {"on_each_member's_sign": {"agree": 3, "disagree": 0}, "on_each_pair's_order": {"agree": 2, "disagree": 0, "too_close_to_tell": 1}, "mean_difference": -0.0467, "mean_absolute_difference_as_percent_of_the_mean_size": 14.1, "mean_absolute_difference_in_changes_between_members_as_percent_of_their_mean_size": 6.7}}}]}